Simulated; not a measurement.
{"formula": "Sr2TiO(PO4)2", "space_group": "Cc", "property": "point defect", "of": {"defect": "interstitial Ti"}, "method": {"name": "r²SCAN supercell at one k-point, searched from several starting structures in PBEsol, relaxed in VASP, given its energies by single points in our DFT code, corrected for its size, and set against HSE06's band edges", "program": "VASP 6.6.1 for the supercells' structures, with our DFT code for their energies, our DFT code for the band edges and the permittivity, and pydefect 0.10.1 for the correction", "known_error": "This sort of defect wasn't checked systematically, but donors' levels deeper than 0.1 eV were 0.4 eV from measured ones on average, and anion vacancies' 0.6 eV; formation energies were 0.5 eV off for Schottky and Frenkel pairs, nearly all in halides, and a like calculation of neutral oxygen vacancies was 0.8 eV off. All those tests but the oxygen vacancies' had VASP's energies for the supercells, and not our DFT code's. The cells weren't relaxed again in our DFT code, which would usually change the energies only slightly. A capture's relaxation and emission peak are more sensitive to that."}, "notes": ["Charges from +4 to 0 were calculated, in a supercell of 84 atoms whose images lie 9.8 Å apart. There, at one mean-value k-point, away from Γ, VASP relaxed 14 defect structures with PBEsol, and then, with r²SCAN, the best at each charge that the defect held. A relaxation stops, often at its first step in the second functional, once it is predicted to gain under 4 meV more in the first or 8 meV in the second, and that gain is counted. One that runs out of steps may have up to 50 meV left. The size correction (after Kumagai and Oba) uses a static permittivity of 12 to 22 by axis.", "Where Ti has a partly filled d or f shell, its levels are less sure, since r²SCAN misplaces such a shell.", "The remaining notes are on the crystal's structure and ground state.", "In a wide-gap oxide of Ti, V, Nb, Ta, Mo or W, the gap in r²SCAN is typically 0 to 15% below the measured edge of absorption, by our tests."], "caution": "Some of these results are doubtful; see the notes after them.", "values": {"host_band_gap_eV": 4.54, "stable_charges": [4, 3, 2, 1, 0], "further_charges_may_be_stable": true, "transition_levels": [{"charges": "+4/+3", "above_valence_band_eV": 2.61, "below_conduction_band_eV": 1.93}, {"charges": "+3/+2", "above_valence_band_eV": 3.19, "below_conduction_band_eV": 1.35}, {"charges": "+2/+1", "above_valence_band_eV": 3.84, "below_conduction_band_eV": 0.7}, {"charges": "+1/0", "above_valence_band_eV": null, "below_conduction_band_eV": null}], "formation_energy_with_fermi_level_at_valence_band_top_eV": {"+4": -9.46, "+3": -6.84, "+2": -3.65, "+1": 0.19, "0": null}, "formation_energy_with_fermi_level_in_mid_gap_eV": -0.38, "growth_for_these_energies": {"favours_the_defect": "most", "chemical_potentials_from_elements_at_0_K_eV": {"Ti": -2.73}, "in_equilibrium_with": ["elemental P", "solid TiO₂ from the Materials Project", "solid Sr₃(PO₄)₂ from the Materials Project"]}, "opposite_growth": {"chemical_potentials_from_elements_at_0_K_eV": {"Ti": -7.96}, "in_equilibrium_with": ["O₂ gas at 1000 K and 1 bar", "solid Sr₂P₂O₇ from the Materials Project"], "adds_to_formation_energy_eV": 5.23}, "unpaired_electrons": {"+4": 0, "+3": 1, "+2": 2, "+1": 1}, "capture_of_a_carrier": {"charge_before": 3, "captures": "hole", "zero_phonon_line_eV": 2.61, "relaxation_energy_eV": 1.04, "mean_phonon_energy_meV": 79, "huang_rhys_factor": 13.1, "classical_barrier_to_nonradiative_capture_eV": 0.59, "emission_peak_if_radiative_eV": 1.57, "emission_width_at_300_K_eV": 0.71}}, "structure": {"cell": {"a": 7.376, "b": 15.866, "c": 6.767, "beta": 120.54}, "sites": [["Sr", "4a", -0.0018, 0.0444, -0.0021], ["Sr", "4a", 0, 0.3758, 0.5], ["Ti", "4a", 0.2342, 0.2474, 0.2357], ["P", "4a", -0.0007, 0.1626, 0.5003], ["P", "4a", -0.0006, 0.4236, 0.0001], ["O", "4a", 0.0017, 0.2075, 0.0037], ["O", "4a", 0.11, 0.1068, 0.7135], ["O", "4a", 0.1219, 0.3643, 0.214], ["O", "4a", 0.1563, 0.2224, 0.4769], ["O", "4a", 0.1628, 0.4769, 0.9858], ["O", "4a", 0.3371, 0.0233, 0.5168], ["O", "4a", 0.3433, 0.2771, 0.0221], ["O", "4a", 0.3774, 0.1349, 0.2853], ["O", "4a", 0.3889, 0.3935, 0.7876]], "relaxed_in": "r²SCAN", "starting_structure": "a calculated one from the Materials Project"}, "ground_state": {"method": "r²SCAN", "program": "our DFT code", "energy_above_hull_meV_per_atom": 0, "magnetic_order": "none"}, "notes_on_the_results": {"notes": ["Aligned by the mean electrostatic potential, HSE06's valence-band top lies 0.79 eV below r²SCAN's, and its conduction-band bottom 0.48 eV above r²SCAN's, whose gap is 3.26 eV with the supercell's settings. Unless it is said below, a deep level stays put while those edges move, so its depth changes by that edge's shift.", "The formation energies and levels are from single points in our DFT code with r²SCAN, at the same k-point, on the structures that VASP relaxed: the perfect cell's and the defect's at charges of +4, +3, +2, +1 and 0. The elements' energies are our DFT code's too, as the chemical potentials are. The structures, the spins, the orbitals that decide which states count, the band masses and the relaxation that follows a capture are VASP's. So are r²SCAN's own gap and band edges above, and the energy by which the perfect crystal traps a carrier, which therefore compares only roughly with the energies here.", "The level (+1/0) isn't given: a further electron may well be held like the one before it, but this method can't show how deeply. It isn't known whether the defect can turn negative.", "At a charge of +4, it has 6 O at 1.79 to 2.06 Å, and one O atom has moved 1.0 Å towards it. At a charge of +3, with one unpaired electron and 90% of the atoms' spin on two Ti, it has 6 O at 1.87 to 2.11 Å, and one O atom has moved 0.9 Å towards it. At a charge of +2, with two unpaired electrons and 62% of the atoms' spin on one Ti, it has 6 O at 1.99 to 2.23 Å, and one O atom has moved 0.8 Å towards it. At a charge of +1, with one unpaired electron and 87% of the atoms' spin on three Ti, it has 6 O at 2.01 to 2.19 Å, and 2 O atoms have moved 0.7 to 0.8 Å off their sites.", "From its element at 0 K, whatever else that would form, it costs 2.73 eV less.", "At a charge of +3 the defect can capture a hole from the valence-band top, which frees 2.61 eV. The atoms then move, by 2.1 amu^½ Å in mass-weighted distance, and give 1.04 eV to phonons, so the emission peaks at 1.57 eV. Of that relaxation, 0.35 eV is the correction for the cell's size, mostly for the ions' polarisation beyond it. The motion and its forces are only those within the cell. By the forces that set off that motion, the phonons' mean energy is 79 meV, and so the Huang–Rhys factor is 13. That makes the band 0.67 eV wide at half its height in the cold, and 0.71 eV at 300 K. The two states' parabolas cross 0.59 eV up, which is the classical barrier to capture without light. Any error in HSE06's gap passes into these energies. Stiff modes rule the phonons' mean energy, so the Huang–Rhys factor is a lower bound. This isn't the light of a transition within Ti's own d or f shells, which wasn't calculated. The hole is taken from its band's edge, though by this method it first traps itself in this crystal, by 0.93 eV, which would lower the zero-phonon line by as much. In our tests in GaN, this method's emission peaks were 0.15 to 0.9 eV too low.", "These further numbers aren't settled. By r²SCAN's own states, at +4, +3, +2, +1 and 0, (+1/0) lies 0.98 eV inside the conduction band. A carrier in a wide orbital is counted from its band edge there, and moves with it from r²SCAN to HSE06. The energy of so spread an electron depends on the cell. At its one k-point, the perfect crystal's lowest empty level lies 0.00 eV above the conduction-band bottom.", "These numbers aren't settled, and are only for information. With the Fermi level at the valence-band top, the formation energy came out at 4.57 eV or less at a charge of 0. A bound isn't a run's energy, but that of the next charge with a weakly bound carrier added.", "O₂ is taken as no richer than at 1000 K and 1 bar, and all else is at 0 K. With the Fermi level less than 2.36 eV above the valence-band top its energy is below zero, so it would form until it had pushed the Fermi level back.", "The size correction reaches 2.6 eV, so the energy at a charge of +4 and +3 is less sure. Each charge's spin was chosen at a k-point that splits degenerate levels, and in PBEsol unless another came close there, so a higher one may be the true one. Only its likeliest places were calculated, so a lower one may have been missed. Only the nearest neighbours are listed, so longer bonds may be left out. In such a compound of Ti, HSE06's gap may be too wide as well as too narrow, and the levels' depths err with it. The edges' error also passes into the formation energies of charged states, and of those with a shallow or localised carrier."]}, "run_times": {"this_property": ["Our DFT code, r²SCAN single point (28 atoms, 36 k-points): 34 s on 4 vCPUs (Intel Xeon).", "Our DFT code, r²SCAN single point (28 atoms, 120 k-points): 10 s on 16 vCPUs (AMD EPYC).", "Our DFT code, HSE06 single point with band energies (28 atoms, 20 k-points, bands at 1 k-point): 56 s on 16 vCPUs (AMD EPYC).", "Our DFT code, r²SCAN single point with band energies (28 atoms, 60 k-points, bands at 4 k-points): 17 s on 16 vCPUs (Intel Xeon).", "Our DFT code, r²SCAN DFPT Γ-point phonons, permittivity and Born charges with their ground state (28 atoms, 36 k-points, further k-points of its own for the field's response): 4.5 min on 16 vCPUs (Intel Xeon).", "pydefect, finite-size charge corrections, 19 runs: 1 to 4 s each on 4 vCPUs (AMD EPYC), summing to 51 s.", "Our DFT code, r²SCAN single point, 6 runs (1 k-point): from 21 s (85 atoms) to 2.6 min (85 atoms, spin-polarised, charged cell) on 4 vCPUs (Intel Xeon), summing to 6.3 min.", "Its runs, timed or not, include those on the perfect crystal, and any on an element, but not those behind its hull of competing phases."]}}